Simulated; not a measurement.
{"formula": "V3ZnN", "space_group": "Cmcm", "property": "Bader charges", "method": {"name": "r²SCAN, with Bader's analysis of the density", "program": "our DFT code", "known_error": "In our tests on over 100 crystals, our DFT code's and VASP's mean charges of an element differed by 0.01 e in the median, and by about 0.3 e at most, in perchlorates, where our DFT code's match a calculation with all the electrons."}, "notes": ["Sites are numbered by element in the order of the structure's list, and are given only where an element's atoms differ by 0.05 e or more.", "A Bader charge is not an oxidation state: in a salt it's usually smaller, and in an alloy it also counts how the atoms share the space.", "Our own script averages the atoms' charges, and gives any maximum of the density on a bond between two like atoms of a non-metal or metalloid to those atoms.", "Electrons between the atoms, as in an electride, count as an atom's unless the density has a maximum there."], "caution": "The crystal's structure or ground state is in some doubt; see the notes after the results.", "values": {"mean_charges_e": {"V": 0.91, "Zn": -0.94, "N": -1.79}, "charges_of_unlike_sites_e": {"V1": 0.84, "V2": 0.94}, "mean_basin_volumes_Å3": {"V": 11.0, "Zn": 16.2, "N": 9.6}}, "structure": {"cell": {"a": 2.89, "b": 10.073, "c": 8.073}, "sites": [["V", "4c", 0, 0.0335, 0.25], ["V", "8f", 0, 0.3709, 0.026], ["Zn", "4c", 0, 0.7524, 0.25], ["N", "4a", 0, 0, 0]], "relaxed_in": "r²SCAN", "starting_structure": "a calculated one from the Alexandria database"}, "ground_state": {"method": "r²SCAN", "program": "our DFT code", "energy_above_hull_meV_per_atom": 73, "magnetic_order": "antiferromagnetic"}, "notes_on_the_results": {"notes": ["The remaining notes are on the crystal's structure and ground state.", "DFT often gives a metal weak moments that the real one lacks, so this one's may not be real."]}, "run_times": {"this_property": ["Our DFT code, r²SCAN single point with Bader charges (10 atoms, 800 k-points, spin-polarised): 1.9 min on 16 vCPUs (AMD EPYC)."]}}